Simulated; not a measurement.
{"formula": "Ag4SF2", "space_group": "P2/m", "property": "relaxed structure and formation energy", "method": {"name": "r²SCAN", "program": "dft", "known_error": "On compounds other than oxides and halides in our tests, it missed measured formation enthalpies by 0.06 eV per atom and volumes by 1.6% on average. Its competing phases and elements may have used any of our builds. Put on one zero, their energies agreed within 0.13 meV per atom in nine of ten, but about one magnetic run in fifty ended in another state."}, "notes": ["The hull is built from a list of measured and predicted phases of these elements, in the same method. Most of those were relaxed by a learned potential and then loosely by DFT, which in a few left the potential's cell as it was.", "In our tests the cohesive energies of 22 transition metals missed by 0.4 eV per atom on average, and a compound carries its elements' errors in proportion.", "The states at the Fermi level are averaged over about 0.1 eV.", "A label such as Ag1 counts that element's sites, in the structure's order.", "The formation energy is relative to fcc Ag, orthorhombic S₈ and F₂ molecules.", "Our list of phases has no other structure of this formula, so none was compared.", "r²SCAN puts Cu's and Ag's filled d levels too high, so such a compound's gap is typically 0.6 to 1.1 eV too narrow, and can close."], "values": {"formation_energy_eV_per_atom": -0.658, "energy_above_hull_meV_per_atom": 85, "cohesive_energy_eV_per_atom": 2.97, "band_gap_eV": 0.0, "states_at_fermi_level_per_eV_per_atom": 0.2, "unenhanced_sommerfeld_coefficient_mJ_per_K2_per_mol_of_atoms": 0.47, "density_g_per_cm3": 6.74, "volume_Å3_per_atom": 17.66, "magnetic_order": "none", "dimensions_of_bonding": 3, "is_polar": false, "nearest_neighbours_Å": {"Ag–F": 2.31, "Ag–S": 2.49}, "neighbours": {"Ag1": "2 F at 2.35 Å, 1 S at 2.49 Å and 5 Ag (2 at 2.95, 1 at 2.97 and 2 at 3.00 Å)", "Ag2": "2 F at 2.31 and 2.38 Å, 2 S at 2.55 Å and 4 Ag (2 at 2.95 and 2 at 3.00 Å)", "S": "6 Ag (2 at 2.49 and 4 at 2.55 Å)", "F": "4 Ag (1 at 2.31, 2 at 2.35 and 1 at 2.38 Å)"}, "lowest_mixture_of_other_formulas": [{"formula": "Ag3SF2", "space_group": "Immm", "share_of_atoms": 0.571, "formation_energy_eV_per_atom": -0.845, "structure_is_from": "Alexandria"}, {"formula": "Ag2F", "space_group": "P-3m1", "share_of_atoms": 0.286, "formation_energy_eV_per_atom": -0.847, "structure_is_from": "the Materials Project"}, {"formula": "Ag2S", "space_group": "Cmcm", "share_of_atoms": 0.143, "formation_energy_eV_per_atom": -0.125, "structure_is_from": "the Materials Project"}], "energy_above_that_mixture_meV_per_atom": 85}, "structure": {"cell": {"a": 6.164, "b": 3.444, "c": 6.342, "beta": 113.33}, "sites": [["Ag", "2m", 0.2718, 0, 0.7962], ["Ag", "2n", 0.324, 0.5, 0.1915], ["S", "1a", 0, 0, 0], ["F", "2n", 0.2852, 0.5, 0.5503]], "relaxed_in": "r²SCAN", "before_relaxation": {"source": "a calculated one from the Alexandria database", "space_group": "P2/m", "cell": {"a": 6.371, "b": 3.434, "c": 6.508, "beta": 111.74}, "sites": [["Ag", "2m", 0.2821, 0, 0.8142], ["Ag", "2n", 0.3108, 0.5, 0.2003], ["S", "1a", 0, 0, 0], ["F", "2n", 0.3048, 0.5, 0.5698]]}}, "notes_on_the_results": {"notes": ["DFT reaches this structure both by itself and after a learned potential has taken the relaxation's first steps. No distortion of lower symmetry was looked for, except any that an order of spins or orbitals brings, so the crystal may be unstable against one.", "Through its 1 S and 2 F, Ag1 shares corners with 11 Ag (Ag–S/F–Ag 72 to 180°). Through its 2 S and 2 F, Ag2 shares edges with 2 Ag, and corners with 12 Ag (Ag–S/F–Ag 72 to 180°).", "No lower state came from starting with parallel spins.", "It has no gap, as the valence and conduction bands overlap, by at least 0.68 eV."]}, "run_times": {"relaxation_and_ground_state": ["The learned potential PET-MAD, first guess at the structure, which DFT may not use (7 atoms): 14 s on 4 vCPUs (AMD EPYC).", "r²SCAN single point, 6 runs (7 atoms): from 9 s (250 k-points, light settings) to 22 s (686 k-points) on 4 vCPUs (Intel Xeon), summing to 86 s.", "r²SCAN relaxation (7 atoms, 324 k-points, 8 steps): 13 s on 16 vCPUs (AMD EPYC).", "r²SCAN relaxation (7 atoms, 120 k-points, 6 steps): 19 s on 4 vCPUs (Intel Xeon).", "r²SCAN single point with band energies, 2 runs (7 atoms, 360 k-points): 9 s (bands at 512 k-points) and 17 s (bands at 1,706 k-points) on 16 vCPUs (AMD EPYC).", "r²SCAN single point with band energies (7 atoms, 360 k-points, bands at 24 k-points): 22 s on 4 vCPUs (Intel Xeon).", "Together these used 20 vCPU-minutes."]}}